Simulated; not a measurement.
{"formula": "Mg4ZnO5", "space_group": "C2/m", "property": "band gap", "method": {"name": "HSE06, without phonons or spin–orbit coupling, but for the values that name the coupling", "program": "dft"}, "notes": ["Coordinates of k are in the reciprocal axes of the conventional cell."], "structure": {"cell": {"a": 9.89, "b": 2.984, "c": 7.304, "beta": 119.53}, "sites": [["Mg", "4i", 0.2017, 0, 0.7996], ["Mg", "4i", 0.4016, 0, 0.602], ["Zn", "2a", 0, 0, 0], ["O", "2c", 0, 0, 0.5], ["O", "4i", 0.2013, 0, 0.303], ["O", "4i", 0.3974, 0, 0.1022]], "relaxed_in": "r²SCAN", "starting_structure": "a calculated one from the Alexandria database"}, "values": {"band_gap_eV": 5.4, "gap_type": "indirect", "valence_top_at": "zone-boundary point k = (1, 0, −0.5)", "conduction_bottom_at": "Γ", "least_direct_gap_eV": 5.77, "least_direct_gap_at": "Γ", "band_gap_with_spin_orbit_eV": 5.4}, "ground_state": {"method": "r²SCAN", "program": "dft", "energy_above_hull_meV_per_atom": 18, "band_gap_eV": 4.35, "magnetic_order": "none"}, "notes_on_the_results": {"notes": ["Spin–orbit coupling doesn't change the gap in r²SCAN on this structure, and so is taken not to change HSE06's."], "on_the_method": {"known_error": "In our tests on crystals other than halides to which it gave 4 to 6 eV, HSE06 missed 14 measured band gaps by 0.4 eV on average, nearly always too narrow, and 28 edges of absorption by as much, either way."}}, "run_times": {"this_property": ["HSE06 single point with band energies (10 atoms, 81 k-points, bands at 4 k-points): 24 s on 16 vCPUs (Intel Xeon).", "r²SCAN+SOC single point with band energies (10 atoms, 108 k-points, with a search for the band edges): 47 s on 16 vCPUs (Intel Xeon).", "Together these used 19 vCPU-minutes.", "Of these, the runs added for a study of the band edges with spin–orbit coupling used 13 vCPU-minutes."]}}